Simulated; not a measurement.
{"formula": "GeF2", "space_group": "P2_12_12_1", "property": "electric field gradients and quadrupole couplings", "method": {"name": "r²SCAN+rVV10", "program": "dft", "known_error": "In our tests on 74 crystals, 83 quadrupole couplings of various elements lay typically 10% from the measured ones, and within 25% four times in five, though small ones can be far off."}, "notes": ["The gradients are for atoms at rest. Vzz is the tensor's principal value of largest size. A coupling is the size of eQVzz/h, for the isotope's tabulated quadrupole moment Q (Stone, IAEA, INDC(NDS)-0833, 2021). A site's number counts its element's sites in the structure's order.", "The remaining notes are on the crystal's structure and ground state.", "The gap of a halide in r²SCAN+rVV10 is typically 25 to 35% too narrow, by our tests."], "structure": {"cell": {"a": 4.457, "b": 5.118, "c": 8.019}, "sites": [["Ge", "4a", 0.2479, 0.0052, 0.1271], ["F", "4a", 0.0398, 0.5885, 0.5276], ["F", "4a", 0.069, 0.2337, 0.2841]], "relaxed_in": "r²SCAN+rVV10", "starting_structure": "a measured one from the Crystallography Open Database"}, "values": {"sites": {"Ge": {"Vzz_1e21_V_per_m2": -18.5, "asymmetry": 0.53, "Vzz_axis": "at 34° to its shortest bond (to F)", "isotope": "73Ge", "quadrupole_coupling_size_MHz": 87.8, "highest_NQR_line_MHz": 14.3}, "F1": {"Vzz_1e21_V_per_m2": 10.8, "asymmetry": 0.19}, "F2": {"Vzz_1e21_V_per_m2": 13.5, "asymmetry": 0.14}}}, "ground_state": {"method": "r²SCAN+rVV10", "program": "dft", "energy_above_hull_meV_per_atom": 21, "magnetic_order": "none"}, "notes_on_the_results": {"notes": ["By Löwdin's projections, Ge's p orbital along the axis of Vzz holds 0.57 electrons, and the two across it 0.33 each on average. These counts move charge from anions to cations, so they compare only between sites with like neighbours, and to about 0.03 electron. They can explain a change of tens of percent in a gradient, but no smaller one.", "The remaining notes are on the crystal's structure and ground state.", "Its volume ends 9% smaller than in the measured structure from which it began. The calculation leaves out thermal and zero-point expansion."]}, "run_times": {"this_property": ["r²SCAN+rVV10 single point with electric field gradients (12 atoms, 224 k-points): 11 s on 4 vCPUs (AMD EPYC).", "r²SCAN+rVV10 single point (12 atoms, 224 k-points): 15 s on 4 vCPUs (AMD EPYC).", "Together these used 1.7 vCPU-minutes."]}}